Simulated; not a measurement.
{"formula": "LaMnSbO", "space_group": "P4/nmm", "property": "surface energy and band edges", "of": {"face": "(1 1 0)", "termination": "half a plane of MnO, with LaSb at 1.50 Å beneath it as cut"}, "method": {"name": "r²SCAN on a slab, with HSE06 for the band edges that are marked so", "program": "dft", "known_error": "Magnets with a gap are untested, and on ten faces of other crystals ionisation energies were on average 0.8 eV too low in r²SCAN and 0.4 eV off in HSE06, and up to 1.7 and 1.1 too low."}, "notes": ["The slab was started in the crystal's magnetic order, and no other was tried at the face.", "The moments are sizes, for each element's outermost atoms, however deep those lie. Each is within a sphere whose radius is about 0.4 of its atom's shortest bond, so a change in that bond at the face changes the value by that alone.", "The cut leaves half of one plane on each side, and a face that ends in a whole plane can have very different values.", "The cut breaks 6.9 La–O (2.41 Å), 6.9 La–Sb (3.58 Å) and 6.9 Mn–Sb (2.73 Å) bonds per nm², besides 6.9 Mn–Mn (3.00 Å) and 3.5 La–La (3.77 Å) contacts, for the two new faces together.", "The slab's atoms weren't shaken in DFT, so any distortion that orders the orbitals at the face may have been missed. In our tests with a U on six faces whose ions have a choice of orbitals, shaking lowered two surface energies, by 12 and 23%.", "The slab is bare and stoichiometric. A learned potential (PET-OMat) chose its cut and starting positions, from which r²SCAN relaxed it, with its middle held. A reconstruction may have been missed.", "The values leave out spin–orbit coupling.", "The remaining notes are on the crystal's structure and ground state.", "r²SCAN can choose the wrong magnetic order, or give one to a crystal that really has none."], "caution": "The crystal's structure or ground state is in some doubt; see the notes after the results.", "structure": {"origin_choice": 2, "cell": {"a": 4.246, "c": 9.614}, "sites": [["La", "2c", 0.25, 0.25, 0.3812], ["Mn", "2a", 0.75, 0.25, 0], ["Sb", "2c", 0.25, 0.25, 0.8221], ["O", "2b", 0.75, 0.25, 0.5]], "relaxed_in": "r²SCAN", "starting_structure": "a calculated one from the Materials Project", "slab": {"atoms": 48, "thickness_A": 18.0, "surface_cell": {"a": 6.0, "b": 9.61, "gamma": 90.0}}}, "values": {"surface_energy_J_per_m2": 1.25, "ionisation_energy_eV": 3.86, "electron_affinity_eV": 3.13, "ionisation_energy_hse06_eV": 4.06, "electron_affinity_hse06_eV": 2.83, "gap_at_face_eV": 0.73, "tensile_surface_stress_averaged_over_directions_N_per_m": 0.4, "outer_atoms_move_out_from_slab_middle_A": {"Mn": -0.12, "O": -0.4}, "moment_within_spheres_of_topmost_atoms_μB": {"Mn": 4.27}, "their_moment_within_spheres_in_the_crystal_μB": {"Mn": 4.07}}, "ground_state": {"method": "r²SCAN", "program": "dft", "energy_above_hull_meV_per_atom": 0, "magnetic_order": "antiferromagnetic"}, "notes_on_the_results": {"notes": ["The remaining notes are on the crystal's structure and ground state.", "Without a U, the gap in r²SCAN of a compound with moments on an open d shell can be several times too narrow."]}, "run_times": {"this_property": ["The learned potential PET-OMat, first guess at the structure, which DFT may not use (8 atoms): 9 s on 4 vCPUs (AMD EPYC).", "The learned potential PET-OMat, screening and relaxations of candidate slabs, 4 runs (at most 96 atoms): from 25 s (1 face) to 3.0 min (12 faces) on 16 vCPUs, summing to 4.9 min.", "r²SCAN single point, 11 runs (spin-polarised): from 26 s (24 atoms, 8 k-points, cell with vacuum) to 3.1 min (24 atoms, 169 k-points, cell with vacuum) on 16 vCPUs (AMD EPYC), summing to 12 min.", "r²SCAN single point, 4 runs (spin-polarised): from 26 s (8 atoms, 196 k-points) to 70 s (24 atoms, 8 k-points, cell with vacuum) on 4 vCPUs (AMD EPYC), summing to 2.7 min.", "r²SCAN relaxation in a fixed cell, 6 runs (18 k-points, spin-polarised, cell with vacuum): from 77 s (40 atoms, 6 steps) to 2.2 min (40 atoms, 5 steps) on 16 vCPUs (AMD EPYC), summing to 9.8 min.", "r²SCAN single point with band energies, 3 runs (40 atoms, 21 k-points, bands at 21 k-points, spin-polarised, cell with vacuum): 2.4 to 2.9 min each on 16 vCPUs (AMD EPYC), summing to 7.8 min.", "r²SCAN single point with band energies, 2 runs (8 atoms, bands at 1 k-point, spin-polarised): 15 s (75 k-points) and 20 s (147 k-points) on 4 vCPUs (AMD EPYC).", "HSE06 single point with band energies (8 atoms, 75 k-points, bands at 3 k-points, spin-polarised): 49 s on 16 vCPUs (AMD EPYC).", "HSE06 single point, 4 runs (spin-polarised, cell with vacuum): from 2.3 min (24 atoms, 8 k-points) to 3.0 min (32 atoms, 6 k-points) on 16 vCPUs (AMD EPYC), summing to 11 min.", "r²SCAN relaxation in a fixed cell, 2 runs (12 k-points, spin-polarised, cell with vacuum): 68 s (32 atoms, 6 steps) and 1.9 min (48 atoms, 5 steps) on 16 vCPUs (AMD EPYC).", "r²SCAN single point, 3 runs (spin-polarised, cell with vacuum): from 22 s (32 atoms, 6 k-points) to 88 s (48 atoms, 15 k-points) on 16 vCPUs (AMD EPYC), summing to 2.7 min.", "r²SCAN single point (8 atoms, 180 k-points, spin-polarised): 37 s on 4 vCPUs (AMD EPYC).", "r²SCAN single point with band energies (48 atoms, 15 k-points, bands at 17 k-points, spin-polarised, cell with vacuum): 2.4 min on 16 vCPUs (AMD EPYC).", "Together these used 15 vCPU-hours.", "These runs were for 5 cuts of its faces together."]}}